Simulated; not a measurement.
{"formula": "Mg8CuAu2", "space_group": "C2/m", "property": "electric field gradients and quadrupole couplings", "method": {"name": "r²SCAN", "program": "dft", "known_error": "These runs use's own PAW data, which differ from the ground state's."}, "notes": ["The gradients are for atoms at rest. Vzz is the tensor's principal value of largest size. A coupling is the size of eQVzz/h, for the isotope's tabulated quadrupole moment Q (Stone, IAEA, INDC(NDS)-0833, 2021). A site's number counts its element's sites in the structure's order.", "Spin–orbit coupling is left out, which can move the gradients at and beside Au. In our tests it moved some heavy elements' by next to nothing, and Bi's in Bi₂Se₃ by over half."], "caution": "Some of these results are doubtful; see the notes after them.", "values": {"sites": {"Mg1": {"Vzz_1e21_V_per_m2": 2.39, "asymmetry": 0.15, "isotope": "25Mg", "quadrupole_coupling_size_MHz": 11.5, "highest_NQR_line_MHz": 3.44}, "Mg2": {"Vzz_1e21_V_per_m2": -0.24, "asymmetry": 0.65, "isotope": "25Mg", "quadrupole_coupling_size_MHz": 1.13, "highest_NQR_line_MHz": 0.317}, "Mg3": {"Vzz_1e21_V_per_m2": -0.71, "asymmetry": 0.82, "isotope": "25Mg", "quadrupole_coupling_size_MHz": 3.4, "highest_NQR_line_MHz": 0.926}, "Mg4": {"Vzz_1e21_V_per_m2": 1.02, "asymmetry": 0.11, "isotope": "25Mg", "quadrupole_coupling_size_MHz": 4.89, "highest_NQR_line_MHz": 1.46}, "Cu": {"Vzz_1e21_V_per_m2": 1.62, "asymmetry": 0.71, "isotope": "63Cu", "quadrupole_coupling_size_MHz": 8.62, "highest_NQR_line_MHz": 4.66}, "Au": {"Vzz_1e21_V_per_m2": -8.06, "asymmetry": 0.86, "Vzz_axis": "along b", "isotope": "197Au", "quadrupole_coupling_size_MHz": 107, "highest_NQR_line_MHz": 59.5}}}, "structure": {"cell": {"a": 15.345, "b": 4.592, "c": 6.511, "beta": 112.75}, "sites": [["Mg", "4i", 0.1014, 0, 0.4372], ["Mg", "4i", 0.1635, 0, 0.9358], ["Mg", "4i", 0.3085, 0, 0.7284], ["Mg", "4i", 0.4792, 0, 0.2211], ["Cu", "2a", 0, 0, 0], ["Au", "4i", 0.3212, 0, 0.3207]], "relaxed_in": "r²SCAN", "starting_structure": "a calculated one from the Alexandria database"}, "ground_state": {"method": "r²SCAN", "program": "dft", "energy_above_hull_meV_per_atom": 49, "magnetic_order": "none"}, "notes_on_the_results": {"notes": ["At Au, a coarser mesh of k-points changes the gradient by 11%.", "By Löwdin's projections in the DFT code, Au's d orbitals hold 9.82 electrons, and dxy + dx²−y² − (dxz + dyz)/2 − dz² is +0.01, with z along the axis of Vzz. These counts move charge from anions to cations, so they compare only between sites with like neighbours, and to about 0.03 electron. A positive imbalance makes Vzz more positive, but uneven p orbitals, which aren't counted, often outweigh it.", "The gradient at Au is less sure than the known error says. Those of linear gold(I) were 11 to 38% too small, and those of square-planar gold(III) up to 1.9 mm/s off, most of all where the measured one is near zero.", "At Mg1, Mg2, Mg3, Mg4 and Cu, a coarser mesh of k-points may change the gradient by up to a quarter, or by 0.04 × 10²¹ V/m² where it is small.", "Where the asymmetry is near 1, Vzz's sign and axis say little."]}, "run_times": {"this_property": ["r²SCAN single point with electric field gradients (11 atoms, 960 k-points): 2.4 min on 4 vCPUs (Intel Xeon).", "r²SCAN single point with electric field gradients on a coarser k-mesh as a check (11 atoms, 480 k-points): 59 s on 4 vCPUs (Intel Xeon).", "r²SCAN single point (11 atoms, 480 k-points): 18 s on 16 vCPUs (AMD EPYC).", "Together these used 18 vCPU-minutes."]}}